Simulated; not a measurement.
{"formula": "YNiC2", "space_group": "Amm2", "property": "surface energy and work function", "of": {"face": "(1 1 1)", "terminations": ["C, with C at 0.78 Å and Y at 0.90 Å beneath it as cut", "Ni, with Y at 0.28 Å beneath it as cut"]}, "method": {"name": "r²SCAN on a slab", "program": "dft", "known_error": "In our r²SCAN tests, work functions were 0.2 eV too low on average and up to 0.7 (37 faces of 16 crystals), and five elements' mean surface energies within 21% of measurement; compounds' are untested."}, "notes": ["The slab has no spin, so any moment that Ni would take up at the face is left out.", "The surface stress is rough: in our test on one face of a metal, it went from 0.8 to 1.9 N/m with the mesh and the thickness.", "The cut breaks 21.0 Y–C (2.64 to 2.67 Å), 15.8 Y–Ni (2.95 Å) and 5.3 Ni–C (1.93 Å) bonds per nm², for the two new faces together.", "The slab's two sides differ, so its energy and stress are their means, and any pair of numbers is in the order of the terminations.", "The slab is bare and stoichiometric. A learned potential (PET-OMat) chose its cut and starting positions, from which r²SCAN relaxed it, with its middle held. A reconstruction may have been missed, and no other thickness was tried."], "structure": {"cell": {"a": 3.613, "b": 4.484, "c": 5.979}, "sites": [["Y", "2a", 0, 0, 0], ["Ni", "2b", 0.5, 0, 0.3902], ["C", "4e", 0.5, 0.1524, 0.7001]], "relaxed_in": "r²SCAN", "starting_structure": "a calculated one from the Materials Project", "slab": {"atoms": 24, "thickness_A": 15.3, "surface_cell": {"a": 3.74, "b": 5.2, "gamma": 78.4}}}, "values": {"mean_surface_energy_J_per_m2": 1.5, "work_function_eV": [3.34, 3.19], "mean_tensile_surface_stress_averaged_over_directions_N_per_m": 0.5, "outer_atoms_move_out_from_slab_middle_A": [{"C": -0.34}, {"Ni": -0.23}]}, "ground_state": {"method": "r²SCAN", "program": "dft", "energy_above_hull_meV_per_atom": 0, "magnetic_order": "none"}, "run_times": {"this_property": ["The learned potential PET-OMat, first guess at the structure, which DFT may not use (4 atoms): 7 s on 4 vCPUs (AMD EPYC).", "The learned potential PET-OMat, screening and relaxations of candidate slabs, 3 runs (at most 112 atoms): from 35 s (1 face) to 2.4 min (12 faces) on 16 vCPUs (AMD EPYC), summing to 3.8 min.", "r²SCAN relaxation in a fixed cell, 5 runs (cell with vacuum): from 32 s (16 atoms, 100 k-points, 6 steps) to 2.3 min (32 atoms, 50 k-points, 5 steps) on 16 vCPUs, summing to 5.4 min.", "r²SCAN single point, 7 runs: from 19 s (8 atoms, 2,160 k-points) to 1.7 min (32 atoms, 120 k-points, cell with vacuum) on 16 vCPUs (AMD EPYC), summing to 5.8 min.", "r²SCAN single point, 3 runs (4 atoms): from 22 s (4,050 k-points) to 80 s (4,290 k-points) on 4 vCPUs (AMD EPYC), summing to 2.4 min.", "Together these used 4.2 vCPU-hours.", "These runs were for 5 cuts of its faces together."]}}